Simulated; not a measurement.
{"formula": "CdZnO2", "space_group": "Pna2_1", "property": "point defect", "of": {"defect": "Li on Zn's site"}, "method": {"name": "r²SCAN supercell at one k-point, searched from several starting structures in PBEsol, corrected for its size, and set against HSE06's band edges", "program": "VASP 6.6.1, with our DFT code for the band edges and the permittivity, and pydefect 0.10.1 for the correction", "known_error": "Twenty-four acceptors' levels were 0.26 eV from measured ones on average, and mostly too deep; formation energies were 0.5 eV off for Schottky and Frenkel pairs, nearly all in halides, and a like calculation of neutral oxygen vacancies was 0.8 eV off."}, "notes": ["O₂ is taken as no richer than at 1000 K and 1 bar, and all else is at 0 K.", "The remaining notes are on the crystal's structure and ground state.", "The gap of an oxide of Zn, Cd, In or tetravalent Sn in r²SCAN is often half the real one."], "caution": "Some of these results are doubtful; see the notes after them.", "structure": {"cell": {"a": 5.896, "b": 6.891, "c": 5.452}, "sites": [["Cd", "4a", 0.0898, 0.1229, 0], ["Zn", "4a", 0.0765, 0.6266, 0.0028], ["O", "4a", 0.0614, 0.6076, 0.3634], ["O", "4a", 0.1004, 0.1423, 0.4069]], "relaxed_in": "r²SCAN", "starting_structure": "a calculated one from the Alexandria database"}, "values": {"host_band_gap_eV": 1.6, "stable_charges": [1, -1], "further_charges_may_be_stable": true, "transition_levels": [{"charges": "+1/-1", "above_valence_band_eV": 0.2, "below_conduction_band_eV": 1.4}], "formation_energy_with_fermi_level_at_valence_band_top_eV": {"+1": 1.73, "-1": 2.13}, "formation_energy_with_fermi_level_in_mid_gap_eV": 1.33, "growth_for_these_energies": {"favours_the_defect": "most", "chemical_potentials_from_elements_at_0_K_eV": {"Li": -2.47, "Zn": -2.17}, "in_equilibrium_with": ["the phases into which the crystal would decompose, in its place", "O₂ gas at 1000 K and 1 bar", "solid ZnO from the Materials Project", "solid Li₁₀Zn₄O₉ from the Materials Project"]}}, "ground_state": {"method": "r²SCAN", "program": "our DFT code", "energy_above_hull_meV_per_atom": 41, "magnetic_order": "none"}, "notes_on_the_results": {"notes": ["Charges from +1 to −1 were calculated, in a supercell of 64 atoms whose images lie 10.6 Å apart. There, at one mean-value k-point, away from Γ, VASP relaxed ten defect structures with PBEsol, and then, with r²SCAN, the best at each charge that the defect held. A relaxation stops, often at its first step in the second functional, once it is predicted to gain under 4 meV more in the first or 8 meV in the second, and that gain is counted. One that runs out of steps may have up to 50 meV left. The size correction (after Kumagai and Oba) uses a static permittivity of 10.1 to 11.1 by axis, from our DFT code's perturbation theory with r²SCAN. That functional gives this crystal a direct gap of only 0.48 eV, so the permittivity is a rough one, from a coarse k-mesh that avoids the points of high symmetry.", "Aligned by the mean electrostatic potential, HSE06's valence-band top lies 0.81 eV below r²SCAN's, and its conduction-band bottom 0.32 eV above r²SCAN's, whose gap is 0.47 eV with the supercell's settings. Unless it is said below, a deep level stays put while those edges move, so its depth changes by that edge's shift.", "The level (+1/−1) takes more than one electron at once, but there the charge 0 lies 0.01 eV higher with its hole self-trapped (and its self-interaction taken out), so near that a negative U isn't shown.", "At a charge of −1, it has 4 O at 1.94 to 1.99 Å, where Zn had 4 O at 1.97 Å. At a charge of +1, it has 4 O at 1.84 to 2.04 Å, where Zn had 4 O at 1.97 Å, and lies 0.4 Å off the site, and one O atom has moved 1.2 Å off its site, and two O have formed a bond of 1.54 Å.", "These energies put the crystal 41 meV per atom above its competing phases of other formulas, so it is taken as level with them, which narrows the chemical potentials' range or fixes them.", "The following capture's numbers are only for information, and aren't settled, since one of its two states is never stable. At a charge of 0 the defect can capture an electron from the conduction-band bottom, which frees 1.41 eV. The atoms then move, by 2.8 amu^½ Å in mass-weighted distance, and give 0.73 eV to phonons, so the emission peaks at 0.68 eV. Of that relaxation, 0.19 eV is the correction for the cell's size, mostly for the ions' polarisation beyond it. The motion and its forces are only those within the cell. By the forces that set off that motion, the phonons' mean energy is 40 meV, and so the Huang–Rhys factor is 18. That makes the band 0.40 eV wide at half its height in the cold, and 0.50 eV at 300 K. The two states' parabolas cross 0.16 eV up, which is the classical barrier to capture without light. Any error in HSE06's gap passes into these energies. This capture is at the level (0/−1), 0.19 eV above the valence-band top and 1.41 eV below the conduction-band bottom. That isn't among the levels above, since the state at a charge of 0 misses being stable by 0.01 eV where it comes nearest. In that state the hole traps itself. 50% of its orbital is on one O, with 8% on one Zn nearby. The O's bond to Zn, of 1.93 Å, lengthens by 0.13 Å, its bond to Li, of 1.96 Å, lengthens by 0.19 Å, and its 2 bonds to Cd, of 2.16 Å, lengthen by between 0.10 and 0.16 Å.", "With the Fermi level at the valence-band top, the formation energy is 1.95 eV at a charge of 0. By these runs that charge is never stable.", "The level (+1/−1) lies inside r²SCAN's own valence band, and would leave the gap if it moved with that edge to HSE06's. This Li has no valence electron left to give once the defect's charge is −1, so at +1 the further holes are on the host's atoms. Only the nearest neighbours are listed, so longer bonds may be left out.", "The remaining notes are on the crystal's structure and ground state.", "Learned potentials relaxed some other structures of this formula and put them higher, and DFT didn't calculate them, so one may still be lower."]}, "run_times": {"this_property": ["Our DFT code, r²SCAN single point (16 atoms, 48 k-points): 11 s on 4 vCPUs (AMD EPYC).", "Our DFT code, HSE06 single point (16 atoms, 90 k-points): 1.8 min on 16 vCPUs (AMD EPYC).", "Our DFT code, r²SCAN single point with band energies (16 atoms, 108 k-points, bands at 4 k-points): 20 s on 4 vCPUs (AMD EPYC).", "Our DFT code, r²SCAN DFPT permittivity and Born charges with their ground state (16 atoms, 32 k-points): 2.6 min on 16 vCPUs (AMD EPYC).", "Our DFT code, r²SCAN DFPT Γ-point phonons with their ground state (16 atoms, 32 k-points): 14 min on 16 vCPUs (AMD EPYC).", "pydefect, finite-size charge corrections, 12 runs: 2 to 3 s each on 4 vCPUs, summing to 25 s.", "Its runs, timed or not, include those on the perfect crystal, and any on an element, but not those behind its hull of competing phases."]}}